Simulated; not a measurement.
{"formula": "Sc3SeBr7", "space_group": "P3m1", "property": "refractive index and optical absorption", "method": {"name": "r²SCAN+rVV10 by independent particles, moved to HSE06's gap, without excitons, local fields, phonons or spin–orbit coupling", "program": "dft", "known_error": "In our tests on 54 crystals with direct gaps over 1.2 eV, it missed the refractive index measured below the gap by 3% on average, while Abbe numbers were about a quarter too high, and absorption near the edge was often only half the measured."}, "notes": ["Local fields would lower the index and the absorption most for light polarised perpendicular to its layers. In our tests on four layered semiconductors, that index less the one within the layers was 0.2 to 0.6 too high, so a large birefringence may be half the real one, and a small one many times too small or of the wrong sign.", "The onsets share the error of HSE06's gap. In our tests on 150 semiconductors to which it gave 1 to 4 eV, HSE06 missed the measured gap by 0.3 eV on average, and was up to about 1 eV too narrow in ionic ones.", "The remaining notes are on the crystal's structure and ground state.", "The gap of a halide in r²SCAN+rVV10 is typically 25 to 35% too narrow, by our tests."], "caution": "Some of these results are doubtful; see the notes after them.", "values": {"refractive_index_at_long_wavelengths": 2.1, "electronic_permittivity": 4.42, "refractive_index_at_589_nm": 2.2, "refractive_index_at_589_nm_by_polarisation": {"across c": 2.24, "along c": 2.13}, "birefringence_at_long_wavelengths": 0.087, "birefringence_at_589_nm": 0.111, "abbe_number": 14, "onset_of_direct_absorption_at_1_per_μm_eV": 3.57, "onset_above_band_gap_eV": 0.13, "onset_of_direct_absorption_at_10_per_μm_eV": 3.75, "direct_absorption_at_589_nm_per_μm": 0, "efficiency_of_an_ideal_solar_cell_0.5_μm_thick_by_direct_absorption_percent": 1.0}, "structure": {"cell": {"a": 7.652, "c": 6.219}, "sites": [["Sc", "3d", 0.1606, 0.8394, 0], ["Se", "1a", 0, 0, 0.2397], ["Br", "1b", "1/3", "2/3", 0.7443], ["Br", "3d", 0.4964, 0.5036, 0.2319], ["Br", "3d", 0.8361, 0.1639, 0.7498]], "relaxed_in": "r²SCAN+rVV10", "starting_structure": "a calculated one, made by putting other elements into a structure from the Materials Project or the Crystallography Open Database and relaxing it with the learned potential PET-OMat"}, "ground_state": {"method": "r²SCAN+rVV10", "program": "dft", "energy_above_hull_meV_per_atom": 19, "magnetic_order": "none"}, "notes_on_the_results": {"notes": ["Every transition is moved up by 0.79 eV, which makes the least direct gap 3.46 eV, as in HSE06. That is also its band gap, to within 0.02 eV.", "The transition across r²SCAN+rVV10's least direct gap, at Γ, is weak: its Kane energy 2|p|²/m is 0.01 eV, as a mean over polarisations (0.02 across c and 0.00 along c). That is summed over the 2 transitions within about 0.03 eV of the lowest. The first transition at that point whose mean Kane energy is 1 eV or more lies 0.86 eV higher.", "Some polarisation reaches 1 per μm at 3.56 eV, and at 3.65 eV all of them do, a spread of 0.09 eV. By axis, it is first reached at 3.56 eV across c and 3.65 eV along c.", "Up to 10 eV, the mean ε₂, smoothed by 0.1 eV, has peaks of 4.9 at 4.6 eV, 5.9 at 5.9 eV and 4.7 at 7.3 eV.", "Spin–orbit coupling, which is left out, narrows the least direct gap by 0.14 eV, and may move the onsets by as much."]}, "run_times": {"this_property": ["HSE06 single point with band energies (11 atoms, 36 k-points, bands at 4 k-points): 48 s on 16 vCPUs (Intel Xeon).", "r²SCAN+rVV10 single point with independent-particle optics (11 atoms, 80 k-points, 121 bands, k·p interpolation between the k-points): 74 s on 4 vCPUs (Intel Xeon).", "r²SCAN+rVV10 single point with independent-particle optics (11 atoms, 80 k-points, 1 k-point for the optics, 39 empty bands): 45 s on 4 vCPUs (Intel Xeon).", "Together these used 21 vCPU-minutes."]}}